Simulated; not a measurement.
{"material": "amorphous Hf₀.₆Ta₀.₄O₂.₂ on Ga₂AsP", "family": "amorphous insulators on silicon, germanium and other cubic channels", "design": {"channel": "Ga2AsP", "host": "Hf", "guest": "Ta", "share": 0.4, "nitrogen": 0}, "what": "one periodic stack of amorphous Hf₀.₆Ta₀.₄O₂.₂ and Ga₂AsP(001), with two interfaces", "formula": "Ga48Hf21Ta14As20O89P20", "method": "A stack is periodic, with two abrupt interfaces on Ga₂AsP(001), and has no native oxide, interlayer, hydrogen or fixed charge. Both of the channel's faces end in Ga. The insulator has just enough extra anions to take the electrons of the faces' cut bonds. The channel is an unstrained, ordered cell of eight atoms, and not a random alloy. The insulator was melted and quenched between the faces by the learned potential PET-MAD, with every mass set to 25 u, under restraints that keep the channel whole, its back bonds free of anions, the anions apart and the film unpolarised. Then r²SCAN relaxed it for up to about eight steps at one k-point, with the channel's inner planes held, and lined up the two sides by the potentials at their atoms. The insulator's edges are medians over 6 cells of the glass alone, which PET-MAD quenched and r²SCAN relaxed. They are from PBE0 with 1/ε∞ of exact exchange, in one snapshot of PET-MAD's zero-point and 300 K vibrations. The channel's edges are HSE06's at r²SCAN's lattice, with the valence edge raised as spin–orbit coupling raises r²SCAN's. The code is our DFT code, but for the channel's lattice and spin–orbit shift and the glass's ε∞, which are VASP's.", "check_against_measurements": {"summary": "This method failed its check, against internal photoemission from one group on 12 channels and photoemission from seven groups on silicon. Between channels, a change in the insulator's conduction edge over the channel's valence edge was 0.68 eV off (root mean square), where 0.5 was allowed and predicting no change gives 0.70. A change of insulator was 0.69 eV off for electrons, against 0.64, and 0.87 for holes, against 0.92. Without silica, both were about twice as far off as predicting no change. Against internal photoemission, the conduction edges of insulators other than silica lay 0.5 eV too low on silicon, on average, and 0.5 eV too high on germanium. Barriers for holes were 0.7 eV too high on average, and Al₂O₃'s and HfO₂'s on silicon 0.9 to 2.3 eV too high. Nine of the alloy channels weren't compared, SiGe among them. The channel's gap, which the barrier for electrons subtracts, is unchecked, as are the density, the permittivity and the bonds.", "properties": {}}, "caveats": ["The potential feels no long-range field, and it sets where the ions near the interface end up, and so the interface's dipole. Melting eight pairs again in r²SCAN moved their mean barriers by up to 0.7 eV, and the standard errors leave that out.", "A stack has a gap if r²SCAN gives it over 0.3 eV at its one k-point. The others are averaged in, and the mean is unsound if they are the majority.", "By our own rule, a cell is partly crystallised if its cations' strongest Bragg peak is over half a perfect crystal's. Glassy ones have 0.15 to 0.4 of it, and some lie between.", "The hybrid's gaps of these glasses can miss those of real films by about 2 eV either way. Silica's is 9.9 eV against a measured 8.9 (Afanas'ev and Stesmans, 2000)."], "this_stack": {"electron_barrier_ev": 0.936, "hole_barrier_ev": 3.159, "r2scan_gap_at_one_k_point_ev": 2.082}, "mean_of_all_stacks": {"electron_barrier_ev": 1.275, "hole_barrier_ev": 2.821, "percent_with_a_gap": 90.0}, "partly_crystallised": false, "strongest_bragg_peak_of_the_cations": 0.221, "mean_atom_of_the_channel_faces": {"bonds_to_insulator_anions": 2.188, "bonds_to_insulator_cations": 0.188, "bonds_along_the_face": 0.0, "share_with_under_four_bonds": 0.0}, "largest_force_left_ev_angstrom": 0.115, "quench_ps": 14.1, "structure_from_learned_potential": {"lattice_angstrom": [[11.115, 0.0, 0.0], [0.0, 11.115, 0.0], [0.0, 0.0, 29.588]], "sites_fractional": [["Ga", 0.944, 0.972, 0.4747], ["Ga", 0.2536, 0.239, 0.4724], ["Ga", 0.971, 0.4619, 0.4709], ["Ga", 0.2398, 0.7697, 0.4734], ["Ga", 0.541, 0.0246, 0.4694], ["Ga", 0.7544, 0.2667, 0.4576], ["Ga", 0.5277, 0.5195, 0.4704], ["Ga", 0.7516, 0.7421, 0.4628], ["P", 0.1252, 0.3657, 0.4275], ["As", 0.3793, 0.1162, 0.4247], ["P", 0.1122, 0.8786, 0.4246], ["As", 0.3757, 0.6348, 0.4289], ["P", 0.6205, 0.3863, 0.4186], ["As", 0.8793, 0.123, 0.4201], ["P", 0.6299, 0.8769, 0.4216], ["As", 0.8817, 0.6127, 0.4207], ["Ga", 0.0102, 0.2496, 0.3754], ["Ga", 0.2411, 0.995, 0.3774], ["Ga", 0.0077, 0.7485, 0.3761], ["Ga", 0.2474, 0.5021, 0.3799], ["Ga", 0.5005, 0.2483, 0.3761], ["Ga", 0.7471, 0.0008, 0.374], ["Ga", 0.5027, 0.7506, 0.3768], ["Ga", 0.7466, 0.5028, 0.3732], ["P", 0.125, 0.125, 0.3287], ["As", 0.375, 0.375, 0.3287], ["P", 0.125, 0.625, 0.3287], ["As", 0.375, 0.875, 0.3287], ["P", 0.625, 0.125, 0.3287], ["As", 0.875, 0.375, 0.3287], ["P", 0.625, 0.625, 0.3287], ["As", 0.875, 0.875, 0.3287], ["Ga", 0.0044, 0.0, 0.2817], ["Ga", 0.2456, 0.25, 0.2817], ["Ga", 0.0044, 0.5, 0.2817], ["Ga", 0.2456, 0.75, 0.2817], ["Ga", 0.5044, 0.0, 0.2817], ["Ga", 0.7456, 0.25, 0.2817], ["Ga", 0.5044, 0.5, 0.2817], ["Ga", 0.7456, 0.75, 0.2817], ["P", 0.125, 0.375, 0.2348], ["As", 0.375, 0.125, 0.2348], ["P", 0.125, 0.875, 0.2348], ["As", 0.375, 0.625, 0.2348], ["P", 0.625, 0.375, 0.2348], ["As", 0.875, 0.125, 0.2348], ["P", 0.625, 0.875, 0.2348], ["As", 0.875, 0.625, 0.2348], ["Ga", 0.0044, 0.25, 0.1878], ["Ga", 0.2456, 0.0, 0.1878], ["Ga", 0.0044, 0.75, 0.1878], ["Ga", 0.2456, 0.5, 0.1878], ["Ga", 0.5044, 0.25, 0.1878], ["Ga", 0.7456, 0.0, 0.1878], ["Ga", 0.5044, 0.75, 0.1878], ["Ga", 0.7456, 0.5, 0.1878], ["P", 0.125, 0.125, 0.1409], ["As", 0.375, 0.375, 0.1409], ["P", 0.125, 0.625, 0.1409], ["As", 0.375, 0.875, 0.1409], ["P", 0.625, 0.125, 0.1409], ["As", 0.875, 0.375, 0.1409], ["P", 0.625, 0.625, 0.1409], ["As", 0.875, 0.875, 0.1409], ["Ga", 0.0102, 0.9969, 0.0946], ["Ga", 0.2468, 0.247, 0.0952], ["Ga", 0.0006, 0.5063, 0.0956], ["Ga", 0.2508, 0.7455, 0.0915], ["Ga", 0.5141, 0.9963, 0.0939], ["Ga", 0.7498, 0.2426, 0.0915], ["Ga", 0.5076, 0.5038, 0.0909], ["Ga", 0.7415, 0.7528, 0.0916], ["P", 0.1344, 0.3872, 0.0528], ["As", 0.3826, 0.1228, 0.0506], ["P", 0.1348, 0.8788, 0.0462], ["As", 0.3817, 0.6305, 0.0373], ["P", 0.6333, 0.3782, 0.046], ["As", 0.8995, 0.1267, 0.0458], ["P", 0.6354, 0.89, 0.0402], ["As", 0.8635, 0.616, 0.0469], ["Ga", 0.0046, 0.3, 0.002], ["Ga", 0.275, 0.9979, 0.9983], ["Ga", 0.998, 0.7491, 0.0097], ["Ga", 0.2638, 0.4732, 0.9973], ["Ga", 0.492, 0.2664, 0.0052], ["Ga", 0.8097, 0.9861, 0.9922], ["Ga", 0.4889, 0.7934, 0.9924], ["Ga", 0.7869, 0.4484, 0.9921], ["O", 0.8669, 0.8285, 0.4939], ["Ta", 0.1936, 0.9939, 0.5482], ["O", 0.5607, 0.2124, 0.954], ["O", 0.024, 0.1331, 0.7692], ["O", 0.622, 0.6213, 0.8629], ["O", 0.1568, 0.9609, 0.6104], ["Hf", 0.8547, 0.8877, 0.5629], ["O", 0.3497, 0.1482, 0.6865], ["O", 0.0723, 0.6835, 0.9553], ["O", 0.7457, 0.2704, 0.8857], ["Hf", 0.0317, 0.5235, 0.9181], ["Ta", 0.8075, 0.5492, 0.7354], ["O", 0.9591, 0.465, 0.975], ["O", 0.0238, 0.4778, 0.6178], ["O", 0.0411, 0.2671, 0.5882], ["Hf", 0.7954, 0.3622, 0.8292], ["Hf", 0.2642, 0.2772, 0.9209], ["O", 0.6363, 0.1685, 0.4844], ["Hf", 0.5445, 0.7924, 0.8341], ["O", 0.5254, 0.1769, 0.7707], ["Ta", 0.1284, 0.3476, 0.6309], ["O", 0.163, 0.8682, 0.7034], ["O", 0.1939, 0.4599, 0.9392], ["O", 0.2124, 0.1433, 0.5222], ["O", 0.2396, 0.4606, 0.5776], ["O", 0.776, 0.2551, 0.5797], ["O", 0.3012, 0.2653, 0.6125], ["O", 0.5681, 0.9498, 0.7953], ["O", 0.7864, 0.238, 0.781], ["O", 0.8298, 0.0419, 0.5239], ["Hf", 0.5788, 0.7704, 0.711], ["O", 0.8981, 0.8484, 0.9694], ["O", 0.2894, 0.8908, 0.515], ["O", 0.3633, 0.8825, 0.9629], ["O", 0.911, 0.6648, 0.7612], ["O", 0.568, 0.7181, 0.7757], ["O", 0.9394, 0.9046, 0.8682], ["Ta", 0.4028, 0.4964, 0.6735], ["O", 0.9869, 0.7366, 0.6832], ["Hf", 0.6857, 0.1318, 0.5489], ["Hf", 0.117, 0.603, 0.5689], ["O", 0.692, 0.8401, 0.8741], ["O", 0.1805, 0.6667, 0.5142], ["O", 0.9902, 0.7581, 0.5821], ["Hf", 0.8912, 0.3883, 0.5696], ["O", 0.7448, 0.5015, 0.7889], ["Ta", 0.9333, 0.2533, 0.7329], ["O", 0.3955, 0.1818, 0.8721], ["O", 0.7186, 0.5213, 0.9418], ["O", 0.1752, 0.3016, 0.863], ["Hf", 0.6326, 0.606, 0.561], ["Ta", 0.7144, 0.6685, 0.9131], ["O", 0.1095, 0.9364, 0.9411], ["Hf", 0.2643, 0.9479, 0.9024], ["O", 0.0511, 0.2768, 0.6849], ["Ta", 0.2986, 0.9184, 0.7387], ["O", 0.503, 0.2311, 0.576], ["O", 0.1673, 0.7882, 0.878], ["Hf", 0.745, 0.9979, 0.6612], ["O", 0.6024, 0.7425, 0.9503], ["Hf", 0.2394, 0.6733, 0.8285], ["O", 0.9329, 0.1335, 0.861], ["O", 0.3494, 0.334, 0.9817], ["Hf", 0.5621, 0.257, 0.8918], ["O", 0.7, 0.9284, 0.7222], ["O", 0.2743, 0.098, 0.9428], ["Hf", 0.4722, 0.5024, 0.8495], ["Ta", 0.3849, 0.2336, 0.7392], ["Ta", 0.3883, 0.3752, 0.5645], ["O", 0.512, 0.4789, 0.5325], ["Hf", 0.6977, 0.0709, 0.7656], ["O", 0.6499, 0.6301, 0.4923], ["O", 0.4338, 0.8915, 0.7074], ["O", 0.8339, 0.2872, 0.9777], ["O", 0.5886, 0.1151, 0.6544], ["O", 0.8544, 0.3543, 0.4968], ["O", 0.7006, 0.6324, 0.7001], ["O", 0.0734, 0.245, 0.9468], ["O", 0.7129, 0.7757, 0.563], ["O", 0.3167, 0.5018, 0.8136], ["O", 0.6227, 0.8534, 0.6492], ["Hf", 0.4491, 0.0652, 0.8251], ["O", 0.2552, 0.3045, 0.7665], ["O", 0.1821, 0.7066, 0.6223], ["O", 0.8218, 0.0032, 0.8047], ["O", 0.3485, 0.34, 0.5055], ["O", 0.9025, 0.929, 0.6324], ["O", 0.6008, 0.3799, 0.8369], ["O", 0.4598, 0.3728, 0.713], ["O", 0.8109, 0.0603, 0.9345], ["O", 0.8899, 0.6731, 0.9023], ["O", 0.3219, 0.0671, 0.7707], ["O", 0.7681, 0.5116, 0.5836], ["O", 0.4066, 0.9961, 0.602], ["O", 0.4458, 0.648, 0.6921], ["Hf", 0.1498, 0.4023, 0.8126], ["O", 0.3043, 0.8135, 0.7855], ["Ta", 0.0151, 0.8171, 0.9157], ["O", 0.6153, 0.0991, 0.8567], ["O", 0.7093, 0.9936, 0.5928], ["O", 0.5546, 0.9824, 0.5287], ["O", 0.4262, 0.3973, 0.8985], ["O", 0.1674, 0.0258, 0.8493], ["Ta", 0.0181, 0.0291, 0.8202], ["Hf", 0.9048, 0.2352, 0.918], ["Hf", 0.7701, 0.0018, 0.8717], ["O", 0.9994, 0.5036, 0.53], ["O", 0.2422, 0.4603, 0.6707], ["O", 0.1115, 0.5551, 0.8518], ["O", 0.9305, 0.3975, 0.8803], ["O", 0.1554, 0.6414, 0.7652], ["O", 0.4124, 0.9182, 0.8621], ["Hf", 0.5535, 0.8724, 0.5856], ["O", 0.0413, 0.9578, 0.528], ["O", 0.0427, 0.8811, 0.7835], ["O", 0.4057, 0.6798, 0.8561], ["O", 0.8195, 0.1292, 0.7079], ["Ta", 0.4388, 0.1418, 0.6279], ["Ta", 0.0485, 0.7525, 0.743], ["Ta", 0.0688, 0.8228, 0.635], ["O", 0.4957, 0.7093, 0.5817], ["O", 0.4718, 0.4656, 0.6178], ["O", 0.9823, 0.3668, 0.7841], ["O", 0.8551, 0.4036, 0.7089]]}, "structure_after_r2scan": {"lattice_angstrom": [[11.115, 0.0, 0.0], [0.0, 11.115, 0.0], [0.0, 0.0, 29.588]], "sites_fractional": [["Ga", 0.9446, 0.9669, 0.4746], ["Ga", 0.2465, 0.2383, 0.4728], ["Ga", 0.9647, 0.4614, 0.4713], ["Ga", 0.2367, 0.7693, 0.4744], ["Ga", 0.5345, 0.0253, 0.4693], ["Ga", 0.7497, 0.2657, 0.4578], ["Ga", 0.5227, 0.5193, 0.4701], ["Ga", 0.7463, 0.7414, 0.463], ["P", 0.1198, 0.3656, 0.4279], ["As", 0.3749, 0.1182, 0.4248], ["P", 0.1096, 0.8772, 0.4248], ["As", 0.372, 0.6354, 0.429], ["P", 0.6177, 0.3865, 0.4185], ["As", 0.8768, 0.1215, 0.4214], ["P", 0.626, 0.8775, 0.4218], ["As", 0.8784, 0.6132, 0.4212], ["Ga", 0.0077, 0.2477, 0.3757], ["Ga", 0.2395, 0.9947, 0.3774], ["Ga", 0.0059, 0.747, 0.3759], ["Ga", 0.2451, 0.5011, 0.3798], ["Ga", 0.4995, 0.2475, 0.3759], ["Ga", 0.7456, 0.0002, 0.3744], ["Ga", 0.5012, 0.7494, 0.3766], ["Ga", 0.7454, 0.5022, 0.3731], ["P", 0.125, 0.125, 0.3287], ["As", 0.375, 0.375, 0.3287], ["P", 0.125, 0.625, 0.3287], ["As", 0.375, 0.875, 0.3287], ["P", 0.625, 0.125, 0.3287], ["As", 0.875, 0.375, 0.3287], ["P", 0.625, 0.625, 0.3287], ["As", 0.875, 0.875, 0.3287], ["Ga", 0.0044, 0.0, 0.2817], ["Ga", 0.2456, 0.25, 0.2817], ["Ga", 0.0044, 0.5, 0.2817], ["Ga", 0.2456, 0.75, 0.2817], ["Ga", 0.5044, 0.0, 0.2817], ["Ga", 0.7456, 0.25, 0.2817], ["Ga", 0.5044, 0.5, 0.2817], ["Ga", 0.7456, 0.75, 0.2817], ["P", 0.125, 0.375, 0.2348], ["As", 0.375, 0.125, 0.2348], ["P", 0.125, 0.875, 0.2348], ["As", 0.375, 0.625, 0.2348], ["P", 0.625, 0.375, 0.2348], ["As", 0.875, 0.125, 0.2348], ["P", 0.625, 0.875, 0.2348], ["As", 0.875, 0.625, 0.2348], ["Ga", 0.0044, 0.25, 0.1878], ["Ga", 0.2456, 0.0, 0.1878], ["Ga", 0.0044, 0.75, 0.1878], ["Ga", 0.2456, 0.5, 0.1878], ["Ga", 0.5044, 0.25, 0.1878], ["Ga", 0.7456, 0.0, 0.1878], ["Ga", 0.5044, 0.75, 0.1878], ["Ga", 0.7456, 0.5, 0.1878], ["P", 0.125, 0.125, 0.1409], ["As", 0.375, 0.375, 0.1409], ["P", 0.125, 0.625, 0.1409], ["As", 0.375, 0.875, 0.1409], ["P", 0.625, 0.125, 0.1409], ["As", 0.875, 0.375, 0.1409], ["P", 0.625, 0.625, 0.1409], ["As", 0.875, 0.875, 0.1409], ["Ga", 0.0079, 0.9987, 0.0948], ["Ga", 0.2435, 0.2491, 0.0953], ["Ga", 0.9985, 0.5081, 0.0957], ["Ga", 0.249, 0.7457, 0.0918], ["Ga", 0.5107, 0.9991, 0.0939], ["Ga", 0.7465, 0.2445, 0.0918], ["Ga", 0.505, 0.5055, 0.0914], ["Ga", 0.7386, 0.7542, 0.0917], ["P", 0.1285, 0.3874, 0.0523], ["As", 0.3745, 0.1216, 0.0504], ["P", 0.1297, 0.8774, 0.047], ["As", 0.3778, 0.6304, 0.0375], ["P", 0.6268, 0.3781, 0.0465], ["As", 0.8938, 0.1269, 0.0459], ["P", 0.6305, 0.8915, 0.0405], ["As", 0.8586, 0.6156, 0.047], ["Ga", 0.9955, 0.2993, 0.0025], ["Ga", 0.2635, 0.9961, 0.9989], ["Ga", 0.9915, 0.7507, 0.01], ["Ga", 0.257, 0.4749, 0.9974], ["Ga", 0.4823, 0.2664, 0.0063], ["Ga", 0.8001, 0.9882, 0.9925], ["Ga", 0.4807, 0.7955, 0.9933], ["Ga", 0.7797, 0.4508, 0.9929], ["O", 0.8602, 0.8281, 0.4949], ["Ta", 0.1891, 0.9936, 0.5494], ["O", 0.5526, 0.2135, 0.9554], ["O", 0.0126, 0.1353, 0.77], ["O", 0.6116, 0.6237, 0.8639], ["O", 0.1445, 0.9622, 0.6115], ["Hf", 0.8441, 0.8884, 0.5633], ["O", 0.3329, 0.1376, 0.688], ["O", 0.0637, 0.6845, 0.9558], ["O", 0.7325, 0.2842, 0.8881], ["Hf", 0.0228, 0.5254, 0.9179], ["Ta", 0.799, 0.5509, 0.7353], ["O", 0.9509, 0.464, 0.9741], ["O", 0.0112, 0.4818, 0.6185], ["O", 0.0298, 0.27, 0.5889], ["Hf", 0.7815, 0.3652, 0.8294], ["Hf", 0.2502, 0.2777, 0.9223], ["O", 0.6298, 0.1689, 0.4844], ["Hf", 0.5342, 0.7977, 0.8357], ["O", 0.5174, 0.1787, 0.7707], ["Ta", 0.118, 0.353, 0.6305], ["O", 0.1496, 0.8742, 0.7044], ["O", 0.1851, 0.4623, 0.9397], ["O", 0.2065, 0.1421, 0.5227], ["O", 0.2251, 0.458, 0.5788], ["O", 0.765, 0.2573, 0.5796], ["O", 0.2922, 0.2702, 0.6153], ["O", 0.5646, 0.9568, 0.7993], ["O", 0.7761, 0.2411, 0.7814], ["O", 0.8225, 0.0418, 0.5253], ["Hf", 0.5668, 0.771, 0.7115], ["O", 0.8898, 0.8509, 0.9705], ["O", 0.2841, 0.8904, 0.5161], ["O", 0.3542, 0.8829, 0.9635], ["O", 0.9019, 0.6661, 0.7617], ["O", 0.5555, 0.7258, 0.7768], ["O", 0.9287, 0.9104, 0.8701], ["Ta", 0.3906, 0.4969, 0.6731], ["O", 0.9778, 0.7368, 0.6837], ["Hf", 0.679, 0.1313, 0.5487], ["Hf", 0.1065, 0.6052, 0.5689], ["O", 0.6817, 0.8426, 0.8758], ["O", 0.1757, 0.6665, 0.5152], ["O", 0.9796, 0.7584, 0.5824], ["Hf", 0.8799, 0.3906, 0.5695], ["O", 0.735, 0.5049, 0.7887], ["Ta", 0.9247, 0.2566, 0.7328], ["O", 0.3844, 0.1858, 0.8748], ["O", 0.7092, 0.5241, 0.9429], ["O", 0.1672, 0.3076, 0.8631], ["Hf", 0.6207, 0.608, 0.5609], ["Ta", 0.7047, 0.6706, 0.9137], ["O", 0.1019, 0.9344, 0.9435], ["Hf", 0.2536, 0.9501, 0.9034], ["O", 0.0424, 0.2802, 0.6858], ["Ta", 0.286, 0.9267, 0.7391], ["O", 0.4888, 0.2333, 0.5776], ["O", 0.1565, 0.7912, 0.8785], ["Hf", 0.7334, 0.9979, 0.6618], ["O", 0.594, 0.7444, 0.9514], ["Hf", 0.2291, 0.6778, 0.8286], ["O", 0.9159, 0.1393, 0.8612], ["O", 0.3403, 0.3342, 0.9818], ["Hf", 0.5509, 0.2651, 0.8942], ["O", 0.6872, 0.9291, 0.7229], ["O", 0.2619, 0.099, 0.9444], ["Hf", 0.463, 0.5069, 0.8491], ["Ta", 0.3755, 0.2305, 0.739], ["Ta", 0.3791, 0.3766, 0.5651], ["O", 0.5026, 0.4792, 0.532], ["Hf", 0.6893, 0.0739, 0.7655], ["O", 0.643, 0.6303, 0.4925], ["O", 0.4224, 0.8919, 0.7098], ["O", 0.8245, 0.2883, 0.9791], ["O", 0.5733, 0.1159, 0.6564], ["O", 0.8476, 0.3549, 0.4973], ["O", 0.6888, 0.6334, 0.7014], ["O", 0.0628, 0.2475, 0.9463], ["O", 0.7015, 0.7776, 0.5638], ["O", 0.3069, 0.5073, 0.8137], ["O", 0.6089, 0.8546, 0.6496], ["Hf", 0.4425, 0.0722, 0.8273], ["O", 0.2524, 0.3077, 0.7677], ["O", 0.1723, 0.7082, 0.6225], ["O", 0.8102, 0.0058, 0.8056], ["O", 0.3381, 0.3411, 0.5065], ["O", 0.8897, 0.9273, 0.6332], ["O", 0.5881, 0.3822, 0.8357], ["O", 0.4487, 0.3644, 0.7084], ["O", 0.7998, 0.0641, 0.935], ["O", 0.881, 0.6758, 0.9032], ["O", 0.3135, 0.0714, 0.7736], ["O", 0.7559, 0.5128, 0.5834], ["O", 0.3929, 0.9981, 0.6018], ["O", 0.4362, 0.6451, 0.6945], ["Hf", 0.1422, 0.4065, 0.8125], ["O", 0.2889, 0.8221, 0.7861], ["Ta", 0.0054, 0.819, 0.9165], ["O", 0.6058, 0.1079, 0.8598], ["O", 0.6974, 0.9955, 0.5938], ["O", 0.5461, 0.9844, 0.529], ["O", 0.4205, 0.4062, 0.8994], ["O", 0.1519, 0.0303, 0.8516], ["Ta", 0.0041, 0.0325, 0.8214], ["Hf", 0.8917, 0.2411, 0.9185], ["Hf", 0.7573, 0.0046, 0.8725], ["O", 0.9901, 0.5056, 0.5303], ["O", 0.2292, 0.4671, 0.6717], ["O", 0.1031, 0.5579, 0.8521], ["O", 0.9209, 0.4006, 0.8793], ["O", 0.1446, 0.6453, 0.7657], ["O", 0.4016, 0.9239, 0.8627], ["Hf", 0.541, 0.8739, 0.5855], ["O", 0.037, 0.9567, 0.5286], ["O", 0.027, 0.8842, 0.7851], ["O", 0.395, 0.6846, 0.8565], ["O", 0.8094, 0.1296, 0.7081], ["Ta", 0.4248, 0.1423, 0.6295], ["Ta", 0.0377, 0.7568, 0.7437], ["Ta", 0.0582, 0.8235, 0.6354], ["O", 0.4822, 0.7124, 0.5801], ["O", 0.4591, 0.4744, 0.6166], ["O", 0.9762, 0.3695, 0.7825], ["O", 0.8425, 0.4031, 0.7089]]}, "definitions": "The barrier for holes is the channel's valence edge less the insulator's, and that for electrons is the insulator's conduction edge less the channel's. By our own rule, the glass's valence edge passes over one filled level for every 20 anions, which in oxides usually puts it 0.2 to 0.7 eV under the highest, and with nitrogen can put it further. Its conduction edge passes over up to as many empty levels that are spread over fewer than ten atoms.", "run_times": ["r²SCAN and HSE06 on the channel's crystal in our DFT code (8 atoms): 49 s on 16 vCPUs (AMD EPYC).", "melt, quench and vibrations of the glass with PET-MAD, 6 runs (96 atoms): 2,324 to 2,488 s each on 4 vCPUs (AMD EPYC).", "r²SCAN relaxation of the glass in our DFT code, 6 runs (96 atoms): 133 to 468 s each on 16 vCPUs (AMD EPYC, Intel Xeon).", "levels of the glass in our DFT code, once with HSE06 and twice with dielectric-dependent PBE0, 6 runs (96 atoms): 323 to 641 s each on 16 vCPUs (AMD EPYC, Intel Xeon).", "melt and quench of the insulator on the channel with PET-MAD, 10 runs (212 atoms): 892 to 2,143 s each on 16 vCPUs (AMD EPYC).", "r²SCAN relaxation of the stack in our DFT code, 10 runs (212 atoms): 195 to 753 s each on 16 vCPUs (AMD EPYC, Intel Xeon)."]}